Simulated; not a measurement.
{"formula": "C15H21NO2", "space_group": "P-1", "property": "relaxed structure and formation energy", "method": {"name": "r²SCAN+rVV10", "program": "dft", "known_error": "On molecular and organic crystals with hydrogen in our tests, none with a Hubbard U, it put 14 formation energies 0.1 eV per atom below their measured enthalpies, and made volumes 5% too small, on average. Its competing phases and elements may have used any of our builds. Put on one zero, their energies agreed within 0.13 meV per atom in nine of ten, but about one magnetic run in fifty ended in another state."}, "notes": ["The hull is built from a list of measured and predicted phases of these elements, in the same method. Most of those were relaxed by a learned potential and then loosely by DFT, which in a few left the potential's cell as it was.", "The formation energy leaves out zero-point energy, which matters with so much hydrogen, and in our tests those of compounds rich in N–H bonds lay 0.06 to 0.19 eV per atom below their measured enthalpies.", "The cohesive energy is relative to free atoms, and not to free molecules.", "An organic compound can lie far above the hull and still keep, since its bonds change only over high barriers.", "The groups are judged by their atoms' distances, and leave out bonds to metals.", "A label such as C1 counts that element's sites, in the structure's order.", "The formation energy is relative to graphite, H₂ molecules, O₂ molecules and N₂ molecules.", "Our list of phases has no other structure of this formula, so none was compared.", "In a crystal of molecules, the gap in r²SCAN+rVV10 was typically 35 to 45% narrower than by G₀W₀ in our tests."], "structure": {"cell": {"a": 6.003, "b": 10.917, "c": 11.116, "alpha": 118.12, "beta": 101.68, "gamma": 90.8}, "sites": [["C", "2i", 0.0131, 0.1266, 0.2924], ["C", "2i", 0.0507, 0.7266, 0.6819], ["C", "2i", 0.0657, 0.1323, 0.4363], ["C", "2i", 0.0389, 0.3545, 0.0305], ["C", "2i", 0.0945, 0.7102, 0.8133], ["C", "2i", 0.083, 0.338, 0.1494], ["C", "2i", 0.1814, 0.3059, 0.6942], ["C", "2i", 0.1823, 0.6775, 0.053], ["C", "2i", 0.1892, 0.9867, 0.8032], ["C", "2i", 0.2164, 0.0896, 0.2239], ["C", "2i", 0.2507, 0.2501, 0.5534], ["C", "2i", 0.2789, 0.3761, 0.5313], ["C", "2i", 0.3157, 0.7433, 0.8985], ["C", "2i", 0.3592, 0.7269, 0.0174], ["C", "2i", 0.4851, 0.1974, 0.5674], ["H", "2i", -0.0227, 0.6465, 0.3084], ["H", "2i", 0.0944, 0.8568, 0.5295], ["H", "2i", 0.1166, 0.0314, 0.4226], ["H", "2i", 0.1527, 0.219, 0.7146], ["H", "2i", 0.134, 0.0888, 0.8261], ["H", "2i", 0.1714, 0.466, 0.4141], ["H", "2i", 0.2165, 0.6637, 0.1451], ["H", "2i", 0.178, 0.3938, 0.0042], ["H", "2i", 0.1682, 0.0733, 0.1167], ["H", "2i", 0.2476, 0.9879, 0.9035], ["H", "2i", 0.2565, 0.3652, 0.2136], ["H", "2i", 0.3152, 0.3848, 0.78], ["H", "2i", 0.2668, -0.0087, 0.2173], ["H", "2i", 0.3172, 0.6264, 0.6287], ["H", "2i", 0.3339, 0.9728, 0.7546], ["H", "2i", 0.3655, 0.1693, 0.2811], ["H", "2i", 0.4549, 0.7808, 0.8708], ["H", "2i", 0.3826, 0.7153, 0.3594], ["H", "2i", 0.4787, 0.1227, 0.6066], ["H", "2i", 0.4672, 0.8542, 0.5331], ["H", "2i", 0.532, 0.7531, 0.0824], ["O", "2i", 0.2464, 0.7066, 0.6258], ["O", "2i", 0.4234, 0.4784, 0.6176], ["N", "2i", 0.143, 0.3777, 0.4204]], "relaxed_in": "r²SCAN+rVV10", "before_relaxation": {"source": "a measured one from the Crystallography Open Database", "space_group": "P-1", "cell": {"a": 6.168, "b": 11.148, "c": 11.526, "alpha": 117.1, "beta": 103.39, "gamma": 91.29}, "sites": [["C", "2i", 0.0153, 0.1291, 0.2921], ["C", "2i", 0.0429, 0.729, 0.6879], ["C", "2i", 0.0563, 0.1334, 0.4306], ["C", "2i", 0.0639, 0.3524, 0.0401], ["C", "2i", 0.0779, 0.7112, 0.8139], ["C", "2i", 0.1005, 0.3366, 0.1551], ["C", "2i", 0.148, 0.3007, 0.6788], ["C", "2i", 0.1488, 0.6786, 0.0457], ["C", "2i", 0.183, 0.9825, 0.8077], ["C", "2i", 0.2215, 0.096, 0.2368], ["C", "2i", 0.2309, 0.2508, 0.5507], ["C", "2i", 0.2651, 0.3746, 0.5307], ["C", "2i", 0.2921, 0.7428, 0.9022], ["C", "2i", 0.3264, 0.7267, 0.0167], ["C", "2i", 0.4629, 0.2056, 0.5777], ["H", "2i", 0.002, 0.663, 0.332], ["H", "2i", 0.093, 0.865, 0.553], ["H", "2i", 0.099, 0.043, 0.4195], ["H", "2i", 0.122, 0.22, 0.695], ["H", "2i", 0.143, 0.071, 0.821], ["H", "2i", 0.17, 0.448, 0.412], ["H", "2i", 0.17, 0.667, 0.125], ["H", "2i", 0.187, 0.388, 0.024], ["H", "2i", 0.195, 0.086, 0.145], ["H", "2i", 0.219, 0.991, 0.903], ["H", "2i", 0.249, 0.3579, 0.215], ["H", "2i", 0.261, 0.377, 0.759], ["H", "2i", 0.262, 0.006, 0.228], ["H", "2i", 0.29, 0.634, 0.643], ["H", "2i", 0.318, 0.97, 0.776], ["H", "2i", 0.357, 0.168, 0.29], ["H", "2i", 0.41, 0.773, 0.878], ["H", "2i", 0.425, 0.716, 0.348], ["H", "2i", 0.446, 0.129, 0.604], ["H", "2i", 0.479, 0.832, 0.507], ["H", "2i", 0.483, 0.751, 0.079], ["O", "2i", 0.24, 0.712, 0.6413], ["O", "2i", 0.4024, 0.4759, 0.6183], ["N", "2i", 0.144, 0.3744, 0.4178]]}}, "values": {"formation_energy_eV_per_atom": -0.213, "energy_above_hull_meV_per_atom": 106, "cohesive_energy_eV_per_atom": 4.7, "band_gap_eV": 4.73, "gap_is_direct": true, "least_direct_gap_eV": 4.73, "density_g_per_cm3": 1.32, "volume_Å3_per_atom": 8.0, "magnetic_order": "none", "covalent_groups_of_non_metals_per_formula_unit": {"C15H21NO2": 1}, "dimensions_of_bonding": 0, "is_polar": false, "nearest_neighbours_Å": {"H–O": 0.99, "H–N": 1.01, "C–H": 1.08, "C–O": 1.24, "C–C": 1.39}, "neighbours": {"C1 and C11": "4 C at 1.52 to 1.56 Å", "C2": "1 O at 1.41 Å, 1 N at 1.47 Å and 2 C at 1.52 and 1.56 Å", "C3": "2 H at 1.09 and 1.10 Å (107° apart) and 2 C at 1.54 Å (C–C–C 116°)", "C4, C6, C8, C13 and C14": "1 H at 1.08 Å and 2 C at 1.39 to 1.40 Å (C–C–C 120 to 121°)", "C5": "3 C (2 at 1.40 and 1 at 1.52 Å)", "C7, C9, C10 and C15": "3 H at 1.09 Å and 1 C at 1.53 to 1.54 Å", "C12": "1 O at 1.24 Å, 1 N at 1.34 Å (O–C–N 120°) and 1 C at 1.52 Å", "H1, H2, H3, H4, H5, H7, H8, H9, H10, H11, H12, H13, H15, H16, H17, H18, H19, H20 and H21": "1 C at 1.08 to 1.10 Å", "H6": "1 N at 1.01 Å, facing 1 O at 2.52 Å (N–H···O 123°)", "H14": "1 O at 0.99 Å, facing 1 O at 1.70 Å (O–H···O 174°)", "O1": "1 H at 0.99 Å and 1 C at 1.41 Å", "O2": "1 C at 1.24 Å", "N": "1 H at 1.01 Å and 2 C at 1.34 and 1.47 Å (C–N–C 127°)"}, "lowest_mixture_of_other_formulas": [{"formula": "CH4", "space_group": "I-43m", "share_of_atoms": 0.449, "formation_energy_eV_per_atom": -0.258, "structure_is_from": "the Materials Project"}, {"formula": "C", "share_of_atoms": 0.295}, {"formula": "NH3·H2O", "space_group": "Pbca", "share_of_atoms": 0.179, "formation_energy_eV_per_atom": -0.675}, {"formula": "H2O", "space_group": "R-3", "share_of_atoms": 0.077, "formation_energy_eV_per_atom": -1.067, "structure_is_from": "the Materials Project"}], "energy_above_that_mixture_meV_per_atom": 106}, "measured": ["Measured at an unlisted temperature: a = 6.168 Å, b = 11.148 Å, c = 11.526 Å, α = 117.10°, β = 103.39° and γ = 91.29° (Maurin et al., Acta Crystallographica B, 1997; COD 2101875). The relaxed volume is 8.1% smaller. In the measured cell, the relaxed fractional coordinates put every atom but H within 0.23 Å of its measured place, and every H within 0.35 Å. A measured place of H is often rough, above all where it was found with X-rays, which hardly see H and put it too near the atom that it is bonded to."], "notes_on_the_results": {"notes": ["DFT reaches this structure both by itself and after a learned potential has taken the relaxation's first steps. No distortion of lower symmetry was looked for, except any that an order of spins or orbitals brings, so the crystal may be unstable against one.", "Its volume ends 8% smaller than in the measured structure from which it began. The calculation leaves out thermal and zero-point expansion.", "The strongest bonds, judged by their lengths, form separate C₁₅H₂₁O₂N groups, and the shortest contact between those is H–O at 1.70 Å. Between atoms other than H it is O–O at 2.69 Å.", "No moments survive from a start with parallel spins.", "The band gap is direct, at Γ. The valence bands are as high at the zone-boundary point k = (0, 0.5, 0), to within 0.01 eV. Here k is in the reciprocal axes of the conventional cell."]}, "run_times": {"relaxation_and_ground_state": ["The learned potential PET-MAD, first guess at the structure, which DFT may not use (78 atoms): 67 s on 4 vCPUs (AMD EPYC).", "r²SCAN+rVV10 single point, 2 runs (78 atoms, 16 k-points, spin-polarised): 13 to 18 s each on 16 vCPUs (AMD EPYC).", "r²SCAN+rVV10 relaxation, 5 runs (78 atoms): from 11 s (16 k-points, 2 steps) to 50 s (16 k-points, 15 steps) on 16 vCPUs (AMD EPYC), summing to 2.1 min.", "r²SCAN+rVV10 single point with band energies, 2 runs (78 atoms, 16 k-points): 20 s (bands at 46 k-points) and 34 s (bands at 81 k-points) on 16 vCPUs (AMD EPYC).", "Together these used 60 vCPU-minutes."]}}